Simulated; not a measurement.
{"formula": "RbBeF3", "space_group": "P2_12_12_1", "property": "electronic permittivity and Born charges", "method": {"name": "HSE06 perturbation theory, with the ions held, on the structure from r²SCAN", "program": "dft", "known_error": "In our tests of HSE06 on 19 crystals without moments, the electronic permittivity was typically 2% from the measured one, and at worst 35% too low."}, "notes": ["The indices and the reflectance, at normal incidence, hold well below the gap and above the vibrations, and the polarisability is by Clausius and Mossotti's relation. A single permittivity is a mean over directions, and the single index and the reflectance follow from the mean electronic permittivity. The principal indices are listed lowest first, and the birefringence is their spread.", "Tensors have x along a and y in the plane of a and b, and a Born tensor is that of the atom at its site's listed position, with a row for each direction of the field. An element's sites are numbered in the structure's order.", "The structure's stability wasn't tested in HSE06.", "The remaining notes are on the crystal's structure and ground state.", "The gap of a halide in r²SCAN is typically 25 to 35% too narrow, by our tests."], "structure": {"cell": {"a": 4.612, "b": 5.71, "c": 12.288}, "sites": [["Rb", "4a", 0.2285, 0.1934, 0.3577], ["Be", "4a", 0.1679, 0.7869, 0.57], ["F", "4a", 0.1705, 0.2761, 0.9593], ["F", "4a", 0.2312, 0.6016, 0.6546], ["F", "4a", 0.237, 0.0366, 0.6018]], "relaxed_in": "r²SCAN", "starting_structure": "a calculated one from the Materials Cloud three-dimensional crystals database, as copied in the data set Massive Atomic Diversity"}, "values": {"electronic_permittivity": 1.82, "refractive_index": 1.35, "principal_refractive_indices": [1.345, 1.349, 1.351], "birefringence": 0.006, "reflectance_below_the_gap": 0.022, "electronic_polarisability_Å3_per_formula_unit": 4.14, "electronic_permittivity_tensor": [[1.83, 0, 0], [0, 1.82, 0], [0, 0, 1.81]], "born_charges_e": [{"site": "Rb", "mean": 1.2, "tensor": [[1.25, -0.01, -0.01], [-0.01, 1.21, -0.04], [-0.01, -0.05, 1.15]]}, {"site": "Be", "mean": 1.76, "tensor": [[1.78, -0.01, -0.05], [0.04, 1.79, -0.03], [0.06, -0.05, 1.72]]}, {"site": "F1", "mean": -0.98, "tensor": [[-1.22, 0.09, -0.31], [0.09, -0.76, 0.07], [-0.28, 0.05, -0.96]]}, {"site": "F2", "mean": -0.99, "tensor": [[-0.89, 0.05, -0.05], [0.05, -1.03, 0.14], [-0.07, 0.16, -1.06]]}, {"site": "F3", "mean": -1.0, "tensor": [[-0.92, -0.08, -0.01], [-0.09, -1.21, -0.1], [-0.03, -0.1, -0.86]]}]}, "measured": ["Measured on RbBeF3 (phase not stated): refractive index 1.338 (at 589 nm)."], "ground_state": {"method": "r²SCAN", "program": "dft", "energy_above_hull_meV_per_atom": 0, "magnetic_order": "none"}, "run_times": {"this_property": ["HSE06 single point (20 atoms, 8 k-points): 12 s on 16 vCPUs (AMD EPYC).", "HSE06 DFPT permittivity and Born charges with their ground state (20 atoms, 8 k-points, further k-points of its own for the field's response): 48 s on 16 vCPUs (AMD EPYC).", "Together these used 16 vCPU-minutes."]}}